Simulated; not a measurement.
{"series": "The ions of Mo(iPrCp)ₙH, in the gas", "what_changes": "the number of iPrCp ligands, n", "about": "These values are gathered from the members' own records, and the series may have further members that aren't given here. A pair of members is compared in the methods that have both. The methods disagree on it if two put it in opposite orders, each by more than any stated margin, and it's otherwise too close to tell if one is within that margin. Signs are counted likewise. A percentage is null where the mean size is within the margin. Agreement between methods doesn't show that they're right.", "quantities": [{"quantity": "the vertical ionisation energy, in eV", "methods_and_checks": ["Single points in PySCF, in a triple-zeta basis with diffuse functions (quadruple zeta for CCSD(T)), on ωB97X-D3(BJ) structures, with a shared spin–orbit shift and, unless the value is vertical, zero-point energy. A member may never have been made. The check that follows covers only the members that are marked as within it. On 24 measured vertical ionisation energies of transition metals' compounds (d⁰ and d¹⁰ halides and oxides, metallocenes and two carbonyls), ωB97M-V is off by a mean of 0.22 eV (2.3%), which passes the limit of 5% that was set beforehand, as do its trends."], "members": [{"member": "MoH", "ωB97M-V": 7.49, "PBE0-D3(BJ)": 7.72, "r²SCAN-D4": 7.92, "B2GP-PLYP-D3(BJ)": 7.57, "CCSD(T)": 7.65}, {"member": "Mo(iPrCp)H", "note": "The quintet of Mo(iPrCp)H lies too close to its triplet to be sure of its spin.", "ωB97M-V": 6.41, "PBE0-D3(BJ)": 6.28, "r²SCAN-D4": 6.29, "B2GP-PLYP-D3(BJ)": 6.4}, {"member": "Mo(iPrCp)2H", "ωB97M-V": 5.92, "PBE0-D3(BJ)": 5.85, "r²SCAN-D4": 5.88, "B2GP-PLYP-D3(BJ)": 5.97}], "agreement": {"margin": 0.05, "all methods": {"on_each_member's_sign": {"agree": 3, "disagree": 0}, "on_each_pair's_order": {"agree": 3, "disagree": 0}}, "PBE0-D3(BJ) against ωB97M-V": {"on_each_member's_sign": {"agree": 3, "disagree": 0}, "on_each_pair's_order": {"agree": 3, "disagree": 0}, "mean_difference": 0.01, "mean_absolute_difference_as_percent_of_the_mean_size": 2.2, "mean_absolute_difference_in_changes_between_members_as_percent_of_their_mean_size": 22.9}, "r²SCAN-D4 against ωB97M-V": {"on_each_member's_sign": {"agree": 3, "disagree": 0}, "on_each_pair's_order": {"agree": 3, "disagree": 0}, "mean_difference": 0.09, "mean_absolute_difference_as_percent_of_the_mean_size": 3.0, "mean_absolute_difference_in_changes_between_members_as_percent_of_their_mean_size": 35.0}, "B2GP-PLYP-D3(BJ) against ωB97M-V": {"on_each_member's_sign": {"agree": 3, "disagree": 0}, "on_each_pair's_order": {"agree": 3, "disagree": 0}, "mean_difference": 0.04, "mean_absolute_difference_as_percent_of_the_mean_size": 0.7, "mean_absolute_difference_in_changes_between_members_as_percent_of_their_mean_size": 5.7}}}, {"quantity": "the adiabatic ionisation energy, in eV", "methods_and_checks": ["Single points in PySCF, in a triple-zeta basis with diffuse functions (quadruple zeta for CCSD(T)), on ωB97X-D3(BJ) structures, with a shared spin–orbit shift and, unless the value is vertical, zero-point energy. A member may never have been made. Each ion has the lowest form that any start reached. Other isomers weren't searched for, and may lie lower. The check that follows covers only the members that are marked as within it. On 23 measured adiabatic ionisation energies of transition metals' compounds (small oxides, carbonyls, Cp compounds and three monofluorides), ωB97M-V is off by a mean of 0.22 eV (2.9%), which passes the limit of 5% that was set beforehand, as do its trends."], "members": [{"member": "MoH", "ωB97M-V": 7.48, "PBE0-D3(BJ)": 7.71, "r²SCAN-D4": 7.92, "B2GP-PLYP-D3(BJ)": 7.56, "CCSD(T)": 7.65}, {"member": "Mo(iPrCp)H", "note": "The quintet of Mo(iPrCp)H lies too close to its triplet to be sure of its spin. The doublet of Mo(iPrCp)H⁺ lies too close to its quartet to be sure of its spin.", "ωB97M-V": 6.06, "PBE0-D3(BJ)": 6.0, "r²SCAN-D4": 6.0, "B2GP-PLYP-D3(BJ)": 6.11}, {"member": "Mo(iPrCp)2H", "note": "Mo(iPrCp)2H⁺ has 1 new Mo–H contact at a bonding distance (2.02 Å). So this value isn't comparable with an intact ion's. The triplet of Mo(iPrCp)2H⁺ lies too close to its singlet to be sure of its spin.", "ωB97M-V": 5.8, "PBE0-D3(BJ)": 5.76, "r²SCAN-D4": 5.77, "B2GP-PLYP-D3(BJ)": 5.61}], "agreement": {"margin": 0.05, "all methods": {"on_each_member's_sign": {"agree": 3, "disagree": 0}, "on_each_pair's_order": {"agree": 3, "disagree": 0}}, "PBE0-D3(BJ) against ωB97M-V": {"on_each_member's_sign": {"agree": 3, "disagree": 0}, "on_each_pair's_order": {"agree": 3, "disagree": 0}, "mean_difference": 0.0433, "mean_absolute_difference_as_percent_of_the_mean_size": 1.7, "mean_absolute_difference_in_changes_between_members_as_percent_of_their_mean_size": 17.3}, "r²SCAN-D4 against ωB97M-V": {"on_each_member's_sign": {"agree": 3, "disagree": 0}, "on_each_pair's_order": {"agree": 3, "disagree": 0}, "mean_difference": 0.117, "mean_absolute_difference_as_percent_of_the_mean_size": 2.7, "mean_absolute_difference_in_changes_between_members_as_percent_of_their_mean_size": 29.8}, "B2GP-PLYP-D3(BJ) against ωB97M-V": {"on_each_member's_sign": {"agree": 3, "disagree": 0}, "on_each_pair's_order": {"agree": 3, "disagree": 0}, "mean_difference": -0.02, "mean_absolute_difference_as_percent_of_the_mean_size": 1.7, "mean_absolute_difference_in_changes_between_members_as_percent_of_their_mean_size": 16.1}}}, {"quantity": "the adiabatic electron affinity, in eV", "methods_and_checks": ["Single points in PySCF, in a triple-zeta basis with diffuse functions (quadruple zeta for CCSD(T)), on ωB97X-D3(BJ) structures, with a shared spin–orbit shift and, unless the value is vertical, zero-point energy. A member may never have been made. Each ion has the lowest form that any start reached. Other isomers weren't searched for, and may lie lower. The check that follows covers only the members that are marked as within it. On 36 measured adiabatic electron affinities of transition metals' compounds (mostly oxides and carbonyls, with only two halides), ωB97M-V is off by a mean of 0.20 eV (9.8%), which passes the limit of 12% that was set beforehand, as do its trends."], "members": [{"member": "MoH", "note": "The methods disagree on the spin of MoH⁻: the septet is lower in PBE0-D3(BJ) and r²SCAN-D4, by up to 0.05 eV. The relaxed MoH⁻ is taken as the quintet in every method. In the reference determinant of CCSD(T), MoH⁻ is a mixture of spins (⟨S²⟩ is 6.57, against 6.00 for a pure quintet), which makes CCSD(T) and B2GP-PLYP-D3(BJ) less sure.", "ωB97M-V": 0.53, "PBE0-D3(BJ)": 0.35, "r²SCAN-D4": 0.36, "B2GP-PLYP-D3(BJ)": 0.41, "CCSD(T)": 0.57}, {"member": "Mo(iPrCp)H", "note": "The methods disagree on the spin of Mo(iPrCp)H⁻: the doublet is lower in B2GP-PLYP-D3(BJ), by up to 0.04 eV. The relaxed Mo(iPrCp)H⁻ is taken as the sextet in every method. The quintet of Mo(iPrCp)H lies too close to its triplet to be sure of its spin.", "ωB97M-V": 0.83, "PBE0-D3(BJ)": 0.84, "r²SCAN-D4": 0.97, "B2GP-PLYP-D3(BJ)": 0.68}, {"member": "Mo(iPrCp)2H", "ωB97M-V": 0.69, "PBE0-D3(BJ)": 0.67, "r²SCAN-D4": 0.74, "B2GP-PLYP-D3(BJ)": 0.94}], "agreement": {"margin": 0.05, "all methods": {"on_each_member's_sign": {"agree": 3, "disagree": 0}, "on_each_pair's_order": {"agree": 2, "disagree": 1}}, "PBE0-D3(BJ) against ωB97M-V": {"on_each_member's_sign": {"agree": 3, "disagree": 0}, "on_each_pair's_order": {"agree": 3, "disagree": 0}, "mean_difference": -0.0633, "mean_absolute_difference_as_percent_of_the_mean_size": 10.2, "mean_absolute_difference_in_changes_between_members_as_percent_of_their_mean_size": 63.3}, "r²SCAN-D4 against ωB97M-V": {"on_each_member's_sign": {"agree": 3, "disagree": 0}, "on_each_pair's_order": {"agree": 3, "disagree": 0}, "mean_difference": 0.00667, "mean_absolute_difference_as_percent_of_the_mean_size": 17.6, "mean_absolute_difference_in_changes_between_members_as_percent_of_their_mean_size": 103.3}, "B2GP-PLYP-D3(BJ) against ωB97M-V": {"on_each_member's_sign": {"agree": 3, "disagree": 0}, "on_each_pair's_order": {"agree": 2, "disagree": 1}, "mean_difference": -0.00667, "mean_absolute_difference_as_percent_of_the_mean_size": 25.4, "mean_absolute_difference_in_changes_between_members_as_percent_of_their_mean_size": 133.3}}}, {"quantity": "the peak of the total cross section for ionisation by electrons, in Å²", "methods_and_checks": ["The binary-encounter-Bethe (BEB) model, on PySCF's Hartree–Fock orbitals with its threshold moved to DFT's ionisation energy, or on G₀W₀'s levels from ωB97X-D3(BJ). Both have core potentials beyond Ne. On 1 measured peak cross section of a transition metal's compound, BEB on Hartree–Fock's levels is off by 0.30 Å² (2.0%), but that is too few to judge."], "members": [{"member": "MoH", "BEB on Hartree–Fock's levels": 6.71, "BEB on G₀W₀'s levels": 7.72}, {"member": "Mo(iPrCp)H", "note": "The quintet of Mo(iPrCp)H lies too close to its triplet to be sure of its spin.", "BEB on Hartree–Fock's levels": 24.2, "BEB on G₀W₀'s levels": 28.3}, {"member": "Mo(iPrCp)2H", "BEB on Hartree–Fock's levels": 43.1, "BEB on G₀W₀'s levels": 50.5}], "agreement": {"BEB on G₀W₀'s levels against BEB on Hartree–Fock's levels": {"on_each_member's_sign": {"agree": 3, "disagree": 0}, "on_each_pair's_order": {"agree": 3, "disagree": 0}, "mean_difference": 4.17, "mean_absolute_difference_as_percent_of_the_mean_size": 16.9, "mean_absolute_difference_in_changes_between_members_as_percent_of_their_mean_size": 17.6}}}, {"quantity": "the mean static electronic polarisability, in Å³", "methods_and_checks": ["ωB97M-V without its VV10 term, in PySCF, with all electrons in x2c-TZVPPall and diffuse functions. The polarisability is the electronic part alone, from the dipole in small static fields. The check that follows covers only the members that are marked as within it. On 16 measured polarisabilities (of hydrides, halides, three metallocenes and OsO4), ωB97M-V is off by a mean of 0.31 Å³ (3.6%), which passes the limit of 6% that was set beforehand, as do its trends."], "members": [{"member": "MoH", "ωB97M-V": 10.1}, {"member": "Mo(iPrCp)H", "note": "The quintet of Mo(iPrCp)H lies too close to its triplet to be sure of its spin.", "ωB97M-V": 19.8}, {"member": "Mo(iPrCp)2H", "ωB97M-V": 31.4}]}]}